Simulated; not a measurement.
{"formula": "C14H40N6O16", "space_group": "P-1", "property": "electric field gradients and quadrupole couplings", "method": {"name": "r²SCAN+rVV10", "program": "dft", "known_error": "In our tests on 74 crystals, 83 quadrupole couplings of various elements lay typically 10% from the measured ones, and within 25% four times in five, though small ones can be far off."}, "notes": ["The gradients are for atoms at rest. Vzz is the tensor's principal value of largest size. A coupling is the size of eQVzz/h, for the isotope's tabulated quadrupole moment Q (Stone, IAEA, INDC(NDS)-0833, 2021). A site's number counts its element's sites in the structure's order.", "Our tests had no ²H, and no ¹⁴N in a molecule. Where water or a CH₃, NH₃ or NH₄ group turns, a measured coupling is an average, and can be far smaller.", "The remaining notes are on the crystal's structure and ground state.", "In a crystal of molecules, the gap in r²SCAN+rVV10 was typically 35 to 45% narrower than by G₀W₀ in our tests."], "caution": "Some of these results are doubtful; see the notes after them.", "values": {"sites": {"C1": {"Vzz_1e21_V_per_m2": 3.83, "asymmetry": 0.28}, "C2": {"Vzz_1e21_V_per_m2": 3.44, "asymmetry": 0.3}, "C3": {"Vzz_1e21_V_per_m2": 3.41, "asymmetry": 0.37}, "C4": {"Vzz_1e21_V_per_m2": 3.54, "asymmetry": 0.48}, "C5": {"Vzz_1e21_V_per_m2": 3.75, "asymmetry": 0.23}, "C6": {"Vzz_1e21_V_per_m2": 3.92, "asymmetry": 0.32}, "C7": {"Vzz_1e21_V_per_m2": 3.57, "asymmetry": 0.37}, "H1": {"Vzz_1e21_V_per_m2": 2.44, "asymmetry": 0.09, "isotope": "2H", "quadrupole_coupling_size_MHz": 0.169, "highest_NQR_line_MHz": 0.13}, "H2": {"Vzz_1e21_V_per_m2": 2.63, "asymmetry": 0.07, "isotope": "2H", "quadrupole_coupling_size_MHz": 0.182, "highest_NQR_line_MHz": 0.139}, "H3": {"Vzz_1e21_V_per_m2": 3.89, "asymmetry": 0.11, "isotope": "2H", "quadrupole_coupling_size_MHz": 0.269, "highest_NQR_line_MHz": 0.209}, "H4": {"Vzz_1e21_V_per_m2": 2.6, "asymmetry": 0.06, "isotope": "2H", "quadrupole_coupling_size_MHz": 0.18, "highest_NQR_line_MHz": 0.137}, "H5": {"Vzz_1e21_V_per_m2": 3.75, "asymmetry": 0.12, "isotope": "2H", "quadrupole_coupling_size_MHz": 0.259, "highest_NQR_line_MHz": 0.202}, "H6": {"Vzz_1e21_V_per_m2": 2.61, "asymmetry": 0.03, "isotope": "2H", "quadrupole_coupling_size_MHz": 0.181, "highest_NQR_line_MHz": 0.137}, "H7": {"Vzz_1e21_V_per_m2": 2.46, "asymmetry": 0.03, "isotope": "2H", "quadrupole_coupling_size_MHz": 0.17, "highest_NQR_line_MHz": 0.129}, "H8": {"Vzz_1e21_V_per_m2": 2.63, "asymmetry": 0.08, "isotope": "2H", "quadrupole_coupling_size_MHz": 0.181, "highest_NQR_line_MHz": 0.14}, "H9": {"Vzz_1e21_V_per_m2": 2.65, "asymmetry": 0.06, "isotope": "2H", "quadrupole_coupling_size_MHz": 0.183, "highest_NQR_line_MHz": 0.14}, "H10": {"Vzz_1e21_V_per_m2": 2.32, "asymmetry": 0.03, "isotope": "2H", "quadrupole_coupling_size_MHz": 0.16, "highest_NQR_line_MHz": 0.121}, "H11": {"Vzz_1e21_V_per_m2": 2.6, "asymmetry": 0.08, "isotope": "2H", "quadrupole_coupling_size_MHz": 0.18, "highest_NQR_line_MHz": 0.138}, "H12": {"Vzz_1e21_V_per_m2": 2.62, "asymmetry": 0.06, "isotope": "2H", "quadrupole_coupling_size_MHz": 0.181, "highest_NQR_line_MHz": 0.139}, "H13": {"Vzz_1e21_V_per_m2": 2.03, "asymmetry": 0.11, "isotope": "2H", "quadrupole_coupling_size_MHz": 0.14, "highest_NQR_line_MHz": 0.109}, "H14": {"Vzz_1e21_V_per_m2": 2.76, "asymmetry": 0.05, "isotope": "2H", "quadrupole_coupling_size_MHz": 0.191, "highest_NQR_line_MHz": 0.146}, "H15": {"Vzz_1e21_V_per_m2": 2.62, "asymmetry": 0.03, "isotope": "2H", "quadrupole_coupling_size_MHz": 0.181, "highest_NQR_line_MHz": 0.137}, "H16": {"Vzz_1e21_V_per_m2": 2.06, "asymmetry": 0.1, "isotope": "2H", "quadrupole_coupling_size_MHz": 0.142, "highest_NQR_line_MHz": 0.11}, "H17": {"Vzz_1e21_V_per_m2": 2.16, "asymmetry": 0.02, "isotope": "2H", "quadrupole_coupling_size_MHz": 0.149, "highest_NQR_line_MHz": 0.113}, "H18": {"Vzz_1e21_V_per_m2": 3.43, "asymmetry": 0.11, "isotope": "2H", "quadrupole_coupling_size_MHz": 0.237, "highest_NQR_line_MHz": 0.184}, "H19": {"Vzz_1e21_V_per_m2": 2.6, "asymmetry": 0.06, "isotope": "2H", "quadrupole_coupling_size_MHz": 0.18, "highest_NQR_line_MHz": 0.138}, "H20": {"Vzz_1e21_V_per_m2": 2.98, "asymmetry": 0.14, "isotope": "2H", "quadrupole_coupling_size_MHz": 0.206, "highest_NQR_line_MHz": 0.161}, "O1": {"Vzz_1e21_V_per_m2": -13.8, "asymmetry": 0.24, "isotope": "17O", "quadrupole_coupling_size_MHz": 8.57, "highest_NQR_line_MHz": 2.54}, "O2": {"Vzz_1e21_V_per_m2": -14.0, "asymmetry": 0.28, "isotope": "17O", "quadrupole_coupling_size_MHz": 8.64, "highest_NQR_line_MHz": 2.55}, "O3": {"Vzz_1e21_V_per_m2": -12.2, "asymmetry": 0.52, "isotope": "17O", "quadrupole_coupling_size_MHz": 7.57, "highest_NQR_line_MHz": 2.17}, "O4": {"Vzz_1e21_V_per_m2": -14.2, "asymmetry": 0.82, "isotope": "17O", "quadrupole_coupling_size_MHz": 8.8, "highest_NQR_line_MHz": 2.4}, "O5": {"Vzz_1e21_V_per_m2": -12.7, "asymmetry": 0.56, "isotope": "17O", "quadrupole_coupling_size_MHz": 7.83, "highest_NQR_line_MHz": 2.23}, "O6": {"Vzz_1e21_V_per_m2": -12.4, "asymmetry": 0.53, "isotope": "17O", "quadrupole_coupling_size_MHz": 7.69, "highest_NQR_line_MHz": 2.2}, "O7": {"Vzz_1e21_V_per_m2": -11.5, "asymmetry": 0.63, "isotope": "17O", "quadrupole_coupling_size_MHz": 7.11, "highest_NQR_line_MHz": 2.0}, "O8": {"Vzz_1e21_V_per_m2": -11.9, "asymmetry": 0.84, "isotope": "17O", "quadrupole_coupling_size_MHz": 7.39, "highest_NQR_line_MHz": 2.0}, "N1": {"Vzz_1e21_V_per_m2": 2.83, "asymmetry": 0.16, "Vzz_axis": "towards a neighbouring C", "isotope": "14N", "quadrupole_coupling_size_MHz": 1.4, "highest_NQR_line_MHz": 1.11}, "N2": {"Vzz_1e21_V_per_m2": -3.3, "asymmetry": 0.92, "Vzz_axis": "at 33° to the line to its nearest atom, an H", "isotope": "14N", "quadrupole_coupling_size_MHz": 1.63, "highest_NQR_line_MHz": 1.6}, "N3": {"Vzz_1e21_V_per_m2": 2.75, "asymmetry": 0.5, "Vzz_axis": "towards a neighbouring C", "isotope": "14N", "quadrupole_coupling_size_MHz": 1.36, "highest_NQR_line_MHz": 1.19}}}, "structure": {"cell": {"a": 8.476, "b": 9.018, "c": 9.241, "alpha": 65.24, "beta": 71.39, "gamma": 84.38}, "sites": [["C", "2i", 0.0531, 0.4287, 0.4853], ["C", "2i", 0.1792, 0.2155, 0.1085], ["C", "2i", 0.2239, 0.0186, 0.3702], ["C", "2i", 0.2432, 0.2695, 0.9207], ["C", "2i", 0.2571, 0.8079, 0.0537], ["C", "2i", 0.2984, 0.7212, 0.9321], ["C", "2i", 0.34, 0.8972, 0.4489], ["H", "2i", 0.0143, 0.3694, 0.9061], ["H", "2i", 0.0547, 0.1576, 0.1611], ["H", "2i", 0.0814, 0.0643, 0.7938], ["H", "2i", 0.104, 0.9587, 0.4017], ["H", "2i", 0.1994, 0.1759, 0.6303], ["H", "2i", 0.1606, 0.4218, 0.7188], ["H", "2i", 0.1658, 0.5074, 0.8507], ["H", "2i", 0.1741, 0.3181, 0.1435], ["H", "2i", 0.2017, 0.1152, 0.4152], ["H", "2i", 0.2121, 0.6921, 0.4861], ["H", "2i", 0.2354, 0.1684, 0.8874], ["H", "2i", 0.3014, 0.8695, 0.5823], ["H", "2i", 0.3208, 0.0063, 0.1374], ["H", "2i", 0.3723, 0.7577, 0.3081], ["H", "2i", 0.3715, 0.3169, 0.8705], ["H", "2i", 0.4069, 0.1582, 0.1534], ["H", "2i", 0.4075, 0.6585, 0.4998], ["H", "2i", 0.3837, 0.4266, 0.4031], ["H", "2i", 0.4689, 0.9457, 0.393], ["H", "2i", 0.4755, 0.6191, 0.7266], ["O", "2i", 0.0016, 0.3495, 0.4256], ["O", "2i", 0.1079, 0.8296, 0.116], ["O", "2i", 0.1803, 0.646, 0.9342], ["O", "2i", 0.1856, 0.062, 0.711], ["O", "2i", 0.1853, 0.4044, 0.5267], ["O", "2i", 0.3809, 0.8492, 0.0795], ["O", "2i", 0.4467, 0.7315, 0.8404], ["O", "2i", 0.4959, 0.5594, 0.6537], ["N", "2i", 0.14, 0.4016, 0.8422], ["N", "2i", 0.2935, 0.0965, 0.1852], ["N", "2i", 0.3342, 0.7411, 0.4318]], "relaxed_in": "r²SCAN+rVV10", "starting_structure": "a measured one from the Crystallography Open Database"}, "ground_state": {"method": "r²SCAN+rVV10", "program": "dft", "energy_above_hull_meV_per_atom": 101, "magnetic_order": "none"}, "notes_on_the_results": {"notes": ["By Löwdin's projections, N1's p orbital along the axis of Vzz holds 1.26 electrons, and the two across it 1.42 each on average; N2's p orbital along the axis of Vzz holds 1.43 electrons, and the two across it 1.26 each on average; N3's p orbital along the axis of Vzz holds 1.26 electrons, and the two across it 1.42 each on average. These counts move charge from anions to cations, so they compare only between sites with like neighbours, and to about 0.03 electron. In our tests an imbalance of under 0.2 electron followed the gradient poorly.", "Where the asymmetry is near 1, Vzz's sign and axis say little.", "The remaining notes are on the crystal's structure and ground state.", "Its volume ends 5% smaller than in the measured structure from which it began. The calculation leaves out thermal and zero-point expansion."]}, "run_times": {"this_property": ["r²SCAN+rVV10 single point with electric field gradients (76 atoms, 64 k-points): 36 s on 16 vCPUs (Intel Xeon).", "r²SCAN+rVV10 single point (76 atoms, 64 k-points): 59 s on 16 vCPUs (Intel Xeon).", "Together these used 25 vCPU-minutes."]}}